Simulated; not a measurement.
{"formula": "FeGe2", "space_group": "I4/mcm", "property": "magnetic ground state among collinear orders", "method": {"name": "r²SCAN", "program": "dft", "known_error": "On metals of V to Ni other than oxides and halides in our tests, it told rightly whether a magnet has a net moment or is an antiferromagnet in 82 of 96, made strong magnets' net moments 14% too large on average, and gave moments to 13 of 22 that have no magnetic order."}, "notes": ["The moments are spins alone, and a site's is that within a sphere whose radius is about 0.4 of its atom's shortest bond.", "r²SCAN puts the magnetic metals Cr, Fe and Co too low in energy beside many of their compounds, so one that has been made can seem unstable, most of all where that element is among its competing phases.", "r²SCAN can give a metal moments that are too large, or that the real one lacks, and can choose the wrong order."], "caution": "Some of these results are doubtful; see the notes after them.", "values": {"magnetic_order": "antiferromagnetic", "kind_of_order_is_decided_in_this_method": true, "net_moment_μB_per_formula_unit": 0.0, "site_moments_μB": {"Fe": [2.08, -2.08]}, "list_of_orders": [{"order": "the ground state's order (spins opposed in none of the Fe–Fe pairs at 2.46 Å and all at 4.19 Å)", "energy_meV_per_magnetic_atom": -69}, {"order": "spins opposed in none of the Fe–Fe pairs at 2.46 Å and 3/4 at 4.19 Å", "energy_meV_per_magnetic_atom": -63}, {"order": "spins opposed in none of the Fe–Fe pairs at 2.46 Å and half at 4.19 Å", "energy_meV_per_magnetic_atom": -42}, {"order": "parallel spins", "energy_meV_per_magnetic_atom": 0}, {"order": "spins opposed in all of the Fe–Fe pairs at 2.46 Å and all at 4.19 Å", "energy_meV_per_magnetic_atom": 213}]}, "structure": {"cell": {"a": 5.911, "c": 4.918}, "sites": [["Fe", "4a", 0, 0, 0.25], ["Ge", "8h", 0.1547, 0.6547, 0]], "relaxed_in": "r²SCAN", "starting_structure": "a calculated one from the Materials Project"}, "measured": ["The measured magnetic order is antiferromagnetic, k = (1, 0, 0) (quoted by Su et al., arXiv:2108.06882, 2021).", "The measured ordered moment of its Fe atoms is 1.2 μB (quoted by Su et al., arXiv:2108.06882, 2021).", "A real order can be non-collinear, or repeat over a longer distance than any of the few arrangements that are calculated.", "An ordered moment that is measured by neutrons includes the orbital part, and in an antiferromagnet is lowered by zero-point fluctuations of the spins, while a calculated one is the spin within a sphere."], "ground_state": {"method": "r²SCAN", "program": "dft", "energy_above_hull_meV_per_atom": 130}, "notes_on_the_results": {"notes": ["By their coarse meshes of k-points, the list's energies can be several meV off.", "Spins are parallel out to 2.46 Å, and opposed in all of the Fe–Fe pairs at 4.18 Å and in all at 4.85 Å. The spins form alternating (100) layers, 3.0 Å apart.", "This is the lowest state found from 16 collinear starts. The list's distances and energies, per Fe, are from rougher runs with fewer k-points, on the structure relaxed from parallel spins. With the two compared states relaxed and with the full k-points, this state lies 68 meV per Fe below parallel spins. The list leaves out further states, from +23 up."]}}